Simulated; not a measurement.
{"material": "amorphous Ti₀.₉Ta₀.₁O₂.₀₅ on 4H-SiC", "family": "amorphous insulators on GaN and silicon carbide", "design": {"channel": "4H-SiC", "host": "Ti", "guest": "Ta", "share": 0.1, "nitrogen": 0}, "what": "one cell of amorphous Ti₀.₉Ta₀.₁O₂.₀₅", "formula": "Ta4Ti31O72", "method": "Quenched from the melt with the learned potential PET-MAD, which also gave the vibrations, and relaxed with its cell in r²SCAN (our DFT code). The gap with vibrations is from one snapshot, so its difference from the gap at rest is noisy. A gap is at Γ. It passes over one filled level for every 20 anions, and up to as many empty ones that are spread over fewer than ten atoms. Our DFT code is version 0.2.0, and VASP is version 6.6.1, in our patched build r10. PET-MAD gives forces in two ways, as the gradient of its energy and by a quicker direct prediction, which needn't agree with it. This cell was quenched with the gradient, and the glasses in the method's own check against measurements with the direct forces. The optical permittivity is from r²SCAN in VASP.", "check_against_measurements": {"summary": "Barriers for holes were compared with 18 photoemission values from three groups, mostly of simple oxides on GaN. A change of insulator within one group's values was 0.63 eV off, against 1.03 eV for predicting no change, but among the metal oxides alone it was hardly better than predicting no change. Barriers for electrons failed the same check (1.6 eV off, no better than no change), and oxynitrides, the interface's own dipole and the other properties are unchecked.", "properties": {"barrier for holes": {"bar": "missed, with an error in a change of 0.63 eV, where 0.5 was allowed and predicting no change gives 1.03", "least_change_taken_as_resolved": "0.65 eV"}}, "failed": {"barrier for electrons": "an error in a change of 1.63 eV, against a bar of 0.50 and 1.60 for predicting no change"}}, "known_limit": "Against 12 measured cases on GaN and SiC, ten of this method's conduction edges were within about 0.8 eV, as often high as low. MgO's was about 3 eV too low, and that of an oxide of Al and Ti 1.5 eV too high. So a change in the barrier for electrons between insulators was no better than predicting none.", "caveats": ["By our own rule, a cell is partly crystallised if its cations' strongest Bragg peak is over half a perfect crystal's. Glassy ones have 0.15 to 0.4 of it, and some lie between.", "The hybrid's gaps of these glasses can miss those of real films by about 2 eV either way. Silica's is 9.9 eV against a measured 8.9 (Afanas'ev and Stesmans, 2000), and MgO's barriers on GaN are 2.3 eV for holes and 0.1 for electrons, against a measured 1.2 and 2.8 (Supardan and colleagues, 2019)."], "quench_ps": 13.8, "partly_crystallised": false, "density_g_cm3": 3.565, "optical_permittivity_zz": 4.294, "gap_ev": {"r2scan": 3.449, "hse06": 4.647, "dielectric_dependent_pbe0": 5.246, "dielectric_dependent_pbe0_with_vibrations": 4.78}, "cations": {"Ta": {"anions_around": 6.0, "median_bond_angstrom": 1.966}, "Ti": {"anions_around": 5.032, "median_bond_angstrom": 1.881}}, "largest_force_left_ev_angstrom": 0.034, "structure_from_learned_potential": {"lattice_angstrom": [[11.601, 0.0, 0.0], [0.0, 11.601, 0.0], [0.0, 0.0, 11.601]], "sites_fractional": [["Ti", 0.5315, 0.1927, 0.6562], ["Ta", 0.9187, 0.2056, 0.0235], ["Ti", 0.8829, 0.7584, 0.758], ["O", 0.1293, 0.0209, 0.3897], ["Ti", 0.2498, 0.0215, 0.4997], ["O", 0.1687, 0.665, 0.5659], ["Ti", 0.7795, 0.343, 0.7737], ["O", 0.906, 0.3232, 0.6841], ["O", 0.4193, 0.2986, 0.6235], ["O", 0.1219, 0.98, 0.1451], ["O", 0.9637, 0.0865, 0.7388], ["Ti", 0.818, 0.7114, 0.2778], ["O", 0.7584, 0.4916, 0.5335], ["O", 0.9295, 0.6881, 0.6075], ["O", 0.7042, 0.0302, 0.3212], ["O", 0.2803, 0.2611, 0.0714], ["O", 0.1661, 0.9948, 0.809], ["O", 0.318, 0.1034, 0.6312], ["Ta", 0.4219, 0.5005, 0.2854], ["Ti", 0.23, 0.253, 0.9098], ["Ta", 0.4256, 0.253, 0.158], ["Ti", 0.7014, 0.4233, 0.4005], ["O", 0.7695, 0.9029, 0.0853], ["O", 0.6037, 0.9467, 0.9606], ["Ti", 0.6194, 0.1457, 0.3849], ["O", 0.7793, 0.4712, 0.2768], ["O", 0.4799, 0.6281, 0.2034], ["Ti", 0.1857, 0.1279, 0.1374], ["Ti", 0.3173, 0.0208, 0.7736], ["O", 0.1401, 0.1786, 0.5389], ["O", 0.4936, 0.0933, 0.7745], ["O", 0.7042, 0.1209, 0.8881], ["O", 0.1514, 0.2519, 0.7498], ["O", 0.5143, 0.1886, 0.0394], ["O", 0.5014, 0.1836, 0.2895], ["O", 0.7011, 0.7145, 0.1822], ["Ti", 0.2363, 0.5331, 0.5167], ["O", 0.4812, 0.7582, 0.0152], ["Ti", 0.6552, 0.6305, 0.8301], ["Ti", 0.6202, 0.811, 0.0788], ["O", 0.0878, 0.6598, 0.0685], ["O", 0.3624, 0.5591, 0.4337], ["O", 0.9268, 0.146, 0.5153], ["O", 0.9356, 0.6522, 0.8526], ["Ti", 0.379, 0.7386, 0.8651], ["Ti", 0.0834, 0.7907, 0.5776], ["O", 0.5533, 0.4601, 0.3766], ["O", 0.5436, 0.9057, 0.19], ["O", 0.9463, 0.0607, 0.285], ["O", 0.014, 0.8466, 0.7173], ["Ti", 0.5586, 0.0901, 0.9217], ["O", 0.249, 0.4552, 0.6686], ["O", 0.8321, 0.8918, 0.833], ["O", 0.2224, 0.3658, 0.4798], ["O", 0.897, 0.5027, 0.0447], ["O", 0.3648, 0.9794, 0.4015], ["O", 0.3373, 0.0777, 0.1717], ["O", 0.6564, 0.2707, 0.7052], ["O", 0.8554, 0.2965, 0.9118], ["O", 0.1109, 0.7814, 0.24], ["Ti", 0.4029, 0.9472, 0.2458], ["O", 0.8851, 0.857, 0.2622], ["O", 0.2718, 0.5896, 0.2088], ["Ti", 0.0398, 0.9103, 0.3073], ["Ti", 0.1157, 0.6152, 0.2405], ["Ti", 0.8107, 0.0033, 0.2154], ["O", 0.3393, 0.5866, 0.9744], ["O", 0.2675, 0.795, 0.9921], ["O", 0.7239, 0.4834, 0.8088], ["O", 0.7323, 0.705, 0.7002], ["O", 0.711, 0.2682, 0.4031], ["O", 0.9434, 0.6142, 0.2548], ["Ti", 0.0186, 0.9641, 0.8347], ["Ti", 0.9128, 0.4524, 0.1899], ["Ti", 0.0108, 0.5731, 0.9647], ["O", 0.3154, 0.1251, 0.8967], ["O", 0.7972, 0.1154, 0.1], ["O", 0.2029, 0.9002, 0.5788], ["O", 0.087, 0.1989, 0.0091], ["O", 0.3245, 0.3632, 0.8624], ["O", 0.0403, 0.8591, 0.9578], ["O", 0.5054, 0.6537, 0.8068], ["O", 0.4911, 0.3979, 0.1607], ["O", 0.2732, 0.6601, 0.7817], ["O", 0.0808, 0.452, 0.1936], ["Ti", 0.7887, 0.6411, 0.5599], ["Ti", 0.7756, 0.9863, 0.9491], ["Ta", 0.2561, 0.2918, 0.6231], ["Ti", 0.2662, 0.517, 0.8511], ["O", 0.9295, 0.0501, 0.9516], ["O", 0.7597, 0.7082, 0.4251], ["O", 0.121, 0.4805, 0.901], ["O", 0.5686, 0.1133, 0.5283], ["O", 0.137, 0.5354, 0.3816], ["O", 0.3282, 0.8227, 0.2012], ["Ti", 0.1499, 0.3722, 0.3194], ["Ti", 0.0003, 0.1987, 0.6494], ["O", 0.692, 0.7123, 0.9489], ["O", 0.9144, 0.2973, 0.1569], ["Ti", 0.3667, 0.6894, 0.109], ["O", 0.015, 0.3192, 0.383], ["Ti", 0.0242, 0.1603, 0.3988], ["Ti", 0.1383, 0.8274, 0.0683], ["O", 0.3151, 0.365, 0.2765], ["O", 0.0202, 0.8339, 0.443], ["O", 0.3831, 0.883, 0.7971], ["O", 0.1462, 0.208, 0.2607]]}, "structure_after_r2scan": {"lattice_angstrom": [[11.779, 0.404, 0.047], [0.404, 11.449, -0.232], [0.047, -0.232, 11.621]], "sites_fractional": [["Ti", 0.5334, 0.1911, 0.6572], ["Ta", 0.9154, 0.2071, 0.0281], ["Ti", 0.891, 0.7483, 0.7585], ["O", 0.1237, 0.0174, 0.387], ["Ti", 0.2412, 0.022, 0.4995], ["O", 0.1679, 0.6615, 0.5767], ["Ti", 0.7712, 0.3356, 0.7815], ["O", 0.8968, 0.322, 0.6921], ["O", 0.4128, 0.2863, 0.6175], ["O", 0.1261, 0.9866, 0.1288], ["O", 0.9682, 0.0829, 0.7321], ["Ti", 0.8163, 0.7158, 0.2807], ["O", 0.7594, 0.4961, 0.5254], ["O", 0.9311, 0.6812, 0.6042], ["O", 0.7021, 0.0284, 0.3178], ["O", 0.2717, 0.2714, 0.0696], ["O", 0.1654, 0.9844, 0.8074], ["O", 0.3045, 0.0979, 0.6359], ["Ta", 0.4216, 0.4995, 0.286], ["Ti", 0.2225, 0.2729, 0.9134], ["Ta", 0.4154, 0.2514, 0.1593], ["Ti", 0.7053, 0.4294, 0.3906], ["O", 0.7685, 0.9058, 0.0848], ["O", 0.6072, 0.944, 0.9571], ["Ti", 0.6187, 0.1534, 0.3802], ["O", 0.7835, 0.4901, 0.2755], ["O", 0.4813, 0.6261, 0.2129], ["Ti", 0.1833, 0.1302, 0.1264], ["Ti", 0.3114, 0.0212, 0.7785], ["O", 0.1381, 0.1786, 0.5345], ["O", 0.4879, 0.0934, 0.7701], ["O", 0.6987, 0.1189, 0.8867], ["O", 0.1428, 0.2586, 0.7466], ["O", 0.5014, 0.1847, 0.0329], ["O", 0.4975, 0.1799, 0.2859], ["O", 0.7029, 0.7217, 0.1823], ["Ti", 0.2379, 0.5266, 0.5196], ["O", 0.4836, 0.7552, 0.0207], ["Ti", 0.6578, 0.6354, 0.8251], ["Ti", 0.6241, 0.8149, 0.076], ["O", 0.0899, 0.6554, 0.067], ["O", 0.3606, 0.553, 0.4391], ["O", 0.9298, 0.1551, 0.5132], ["O", 0.9493, 0.639, 0.8493], ["Ti", 0.3812, 0.7375, 0.8706], ["Ti", 0.0848, 0.7939, 0.5776], ["O", 0.5566, 0.4636, 0.3731], ["O", 0.5406, 0.9128, 0.1881], ["O", 0.9432, 0.062, 0.2856], ["O", 0.016, 0.8376, 0.7191], ["Ti", 0.5559, 0.0868, 0.9142], ["O", 0.2482, 0.4533, 0.6701], ["O", 0.8335, 0.8868, 0.8337], ["O", 0.2203, 0.3605, 0.4804], ["O", 0.9097, 0.502, 0.045], ["O", 0.361, 0.9915, 0.4027], ["O", 0.3356, 0.0827, 0.1654], ["O", 0.6488, 0.272, 0.7111], ["O", 0.8429, 0.2961, 0.9215], ["O", 0.1115, 0.7851, 0.2374], ["Ti", 0.4016, 0.9557, 0.2472], ["O", 0.8838, 0.8565, 0.26], ["O", 0.2761, 0.5909, 0.2074], ["Ti", 0.0307, 0.9068, 0.3173], ["Ti", 0.1213, 0.6128, 0.2389], ["Ti", 0.8116, 0.0064, 0.2135], ["O", 0.354, 0.5777, 0.9755], ["O", 0.2681, 0.789, 0.0002], ["O", 0.722, 0.4834, 0.8116], ["O", 0.7394, 0.7046, 0.703], ["O", 0.7133, 0.2709, 0.3861], ["O", 0.9493, 0.6202, 0.2572], ["Ti", 0.0213, 0.9615, 0.8332], ["Ti", 0.9194, 0.4584, 0.1923], ["Ti", 0.0217, 0.5627, 0.9655], ["O", 0.2966, 0.1266, 0.8988], ["O", 0.7978, 0.1206, 0.1026], ["O", 0.1989, 0.8961, 0.5705], ["O", 0.0801, 0.2041, 0.0071], ["O", 0.3323, 0.3503, 0.851], ["O", 0.0406, 0.8527, 0.9518], ["O", 0.5087, 0.654, 0.8038], ["O", 0.4871, 0.3916, 0.1611], ["O", 0.2777, 0.657, 0.7899], ["O", 0.0869, 0.4496, 0.1937], ["Ti", 0.792, 0.645, 0.5561], ["Ti", 0.7767, 0.9877, 0.9504], ["Ta", 0.2508, 0.2867, 0.6246], ["Ti", 0.2805, 0.513, 0.8556], ["O", 0.9266, 0.0509, 0.9479], ["O", 0.7601, 0.7222, 0.4286], ["O", 0.1425, 0.46, 0.9131], ["O", 0.579, 0.1167, 0.5237], ["O", 0.1419, 0.5389, 0.3803], ["O", 0.3337, 0.8275, 0.2085], ["Ti", 0.1498, 0.3703, 0.3226], ["Ti", 0.0009, 0.1993, 0.6513], ["O", 0.6949, 0.7121, 0.9489], ["O", 0.9138, 0.3003, 0.166], ["Ti", 0.3766, 0.6926, 0.1146], ["O", 0.0148, 0.3295, 0.3846], ["Ti", 0.0218, 0.1661, 0.3944], ["Ti", 0.1339, 0.8268, 0.0661], ["O", 0.3156, 0.3632, 0.2783], ["O", 0.009, 0.8347, 0.4478], ["O", 0.3856, 0.883, 0.8104], ["O", 0.1447, 0.2057, 0.2594]]}, "run_times": ["r²SCAN and HSE06 on the channel's crystal in our DFT code (8 atoms): 8 s on 16 vCPUs (Intel Xeon).", "melt and quench of the insulator on the channel with PET-MAD, 10 runs (287 atoms): 739 to 6,506 s each on 16 vCPUs (AMD EPYC, Intel Xeon).", "r²SCAN relaxation of the stack in our DFT code, 10 runs (383 atoms): 251 to 611 s each on 16 vCPUs (Intel Xeon).", "melt, quench and vibrations of the glass with PET-MAD, on its energy's gradient, 6 runs (107 atoms): 3,656 to 4,447 s each on 4 vCPUs (AMD EPYC).", "r²SCAN relaxation of the glass in our DFT code, 6 runs (107 atoms): 217 to 1,549 s each on 16 vCPUs (AMD EPYC, Intel Xeon).", "levels of the glass in our DFT code, once with HSE06 and twice with dielectric-dependent PBE0, 6 runs (107 atoms): 373 to 1,463 s each on 16 vCPUs (AMD EPYC, Intel Xeon)."]}